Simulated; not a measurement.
{"formula": "ThPtSn", "space_group": "F-43m", "property": "relaxed structure and formation energy", "method": {"name": "r²SCAN", "program": "our DFT code", "known_error": "On alloys and other crystals with few anions or none in our tests, it missed measured formation enthalpies by 0.05 eV per atom and volumes by 1.5% on average. Its competing phases and elements may have used one too. Put on one zero, their energies agreed within 0.13 meV per atom in nine of ten, but about one magnetic run in fifty ended in another state."}, "notes": ["A learned potential took the relaxation's first steps, and DFT finished it. No distortion of lower symmetry was looked for, except any that an order of spins or orbitals brings, so the crystal may be unstable against one.", "The values with spin–orbit coupling rest on a further run, with no atom moved. All the others leave it out. In our tests on ThN and ThTe, the coupling raised the formation energy by 0.01 eV per atom in our DFT code, but by 0.06 and 0.03 in VASP.", "The hull is built from a list of measured and predicted phases of these elements, in the same method. Most of those were relaxed by a learned potential and then loosely by DFT, which in a few left the potential's cell as it was.", "In our tests the cohesive energies of 22 transition metals missed by 0.4 eV per atom on average, and a compound carries its elements' errors in proportion.", "In our tests the cohesive energies of Th to Cm missed by up to 1 eV per atom.", "The formation energy is relative to fcc Th, fcc Pt and grey Sn.", "Thorium has no stable isotope, so this crystal is radioactive.", "In an intermetallic compound, boride, carbide or silicide of a transition metal, the gap in r²SCAN can be too wide as well as too narrow.", "With spin–orbit coupling a gap in r²SCAN is usually too narrow, so it needn't be nearer the real one than the gap without."], "values": {"formation_energy_eV_per_atom": -1.179, "energy_above_hull_meV_per_atom": 0, "cohesive_energy_eV_per_atom": 6.14, "band_gap_eV": 0.87, "gap_is_direct": false, "least_direct_gap_eV": 0.88, "density_g_per_cm3": 11.55, "volume_Å3_per_atom": 26.17, "magnetic_order": "none", "formation_energy_with_spin_orbit_eV_per_atom": -1.181, "band_gap_with_spin_orbit_eV": 0.74, "least_direct_gap_with_spin_orbit_eV": 0.77, "dimensions_of_bonding": 3, "is_polar": false, "nearest_neighbours_Å": {"Pt–Sn": 2.94, "Th–Pt": 2.94}, "neighbours": {"Th": "4 Pt at 2.94 Å and 6 Sn at 3.40 Å", "Pt": "4 Sn at 2.94 Å and 4 Th at 2.94 Å", "Sn": "4 Pt at 2.94 Å and 6 Th at 3.40 Å"}, "lowest_mixture_of_other_formulas": [{"formula": "Th3Pt3Sn4", "space_group": "I-43d", "share_of_atoms": 0.667, "formation_energy_eV_per_atom": -0.994, "structure_is_by_analogy": true}, {"formula": "Th2Pt2Sn", "space_group": "P4/mbm", "share_of_atoms": 0.333, "formation_energy_eV_per_atom": -1.221, "structure_is_from": "OQMD"}], "energy_above_that_mixture_meV_per_atom": -110}, "structure": {"cell": {"a": 6.797}, "sites": [["Th", "4a", 0, 0, 0], ["Pt", "4c", 0.25, 0.25, 0.25], ["Sn", "4b", 0.5, 0.5, 0.5]], "relaxed_in": "r²SCAN", "before_relaxation": {"source": "a calculated one from the Materials Project", "space_group": "F-43m", "cell": {"a": 6.799}, "sites": [["Th", "4a", 0, 0, 0], ["Pt", "4c", 0.25, 0.25, 0.25], ["Sn", "4b", 0.5, 0.5, 0.5]]}}, "notes_on_the_results": {"notes": ["Learned potentials relaxed some other structures of this formula and put them higher, and DFT didn't calculate them. The nearest are in space groups Pnma and P-62m, and are estimated to lie about 125 and 135 meV per atom higher.", "The relaxed crystal is itself among the listed phases, one from the Materials Project, and the Materials Project or the COD lists a sample in its space group.", "No moments survive from a start with parallel spins.", "The band gap is indirect, from Γ to a point near k = (0.63, 0, 0). The least direct gap lies at Γ. Here k is in the reciprocal axes of the conventional cell."]}, "run_times": {"relaxation_and_ground_state": ["Our DFT code, r²SCAN single point, 3 runs (3 atoms): from 5 s (8×8×8 k-mesh) to 6 s (5×5×5 k-mesh, spin-polarised) on 4 vCPUs (AMD EPYC), summing to 16 s.", "Our DFT code, r²SCAN relaxation (3 atoms, 6×6×6 k-mesh, 4 steps): 8 s on 4 vCPUs (AMD EPYC).", "Our DFT code, r²SCAN single point with band energies, 3 runs (3 atoms, 7×7×7 k-mesh): from 5 s (bands at 11 k-points) to 7 s (bands at 68 k-points) on 4 vCPUs (AMD EPYC), summing to 17 s.", "Our DFT code, r²SCAN+SOC single point with band energies, 2 runs (3 atoms, 5×5×5 k-mesh): 7 s (bands at 8 k-points) and 10 s (with a search for the band edges over many further k-points) on 4 vCPUs (AMD EPYC).", "Together these used 3.9 vCPU-minutes."]}}